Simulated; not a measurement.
{"fragment": "CH3CH(CH3)N", "formula": "C3H7N", "face": "θ-CuAl₂(001)", "about": "Part of a network of reactions for the thermal atomic layer deposition of CuAl2 on itself. The slab was cut from the crystal at rev-vdW-DF2's lattice (a = 6.044, c = 4.870 Å), and is 7.1 Å thick, with its lowest 55% of atoms held and Al outermost. In rev-vdW-DF2 it had the lowest surface energy of 29 endings of 9 low-index faces that aren't polar, each in its smallest cell, at chemical potentials midway between those of the film's equilibria with its two neighbouring solids. In rev-vdW-DF2's tests of this slab with Cl, CO and an adatom, a finer k-mesh than the energies' moved an energy of adsorption by up to 0.07 eV (5.8%), a wider cell (where the site was the same) by 0.02 eV (1.8%), and more held layers by 0.10 eV (8.0%), where the percentages are of those energies' mean size. The film is taken to be this form of the crystal, though it may grow in another, or be amorphous.", "method": "Plane-wave PAW DFT. rev-vdW-DF2 made the structures and vibrations, from starts that learned potentials proposed, and r²SCAN+rVV10, optB88-vdW and RPBE are single points on those structures. optB88-vdW is close kin to rev-vdW-DF2, so their agreement shows little, and RPBE has no dispersion, so it binds large fragments too weakly. A star marks what is adsorbed. Each fragment is alone in its cell on a clean face, where a film that grows is crowded and rough. Energies are electronic, with no zero-point energy unless they say so. The slab is Al64Cu24, with its lowest 48 atoms held, in a cell of 1.46 nm² by 25 Å, with a dipole correction. Its k-mesh is 3×3 for structures and 3×3 for energies, which are extrapolated from a Gaussian smearing of 0.2 eV. Each energy had a search for lower electronic states. rev-vdW-DF2's also tested for a magnet, and the other methods have spin only where it found one. Free molecules and solids were relaxed in rev-vdW-DF2 too, in cells and meshes of their own, and each method has one cutoff for them and the slab. Atoms count as bonded within 1.22 times the sum of their covalent radii plus 0.1 Å, and hollows of different stacking aren't told apart. Wavenumbers are with the slab held still, so by the reduced mass the stretch of a bond to one of its atoms is too low, by up to about half where that atom is much the lighter.", "search": "The learned potential PET-MAD relaxed 112 starts, which were made by docking it at random sites. It then tried 64 changes to the lowest. Another learned potential relaxed 144 more starts. DFT relaxed 3 of the proposed structures.", "known_errors": ["Against 9 binding energies of H, O and small molecules on Ru, Rh and Ir, derived from measurements, the mean absolute error was 0.33 eV (29% of the mean size) in rev-vdW-DF2, 0.49 (43%) in r²SCAN+rVV10, 0.33 (29%) in optB88-vdW and 0.29 (25%) in RPBE. In rev-vdW-DF2, all of them were too strong. RPBE's error is mostly that of NH₃ and two alkanes, which it binds too weakly or not at all. In rev-vdW-DF2, 7 differences between them of over 0.2 eV (0.61 on average) were 25% off, and 100% had the right sign. So rev-vdW-DF2 missed our pass mark (0.2 eV and 25%, with differences under 50% off and 85% right in sign). Trends between faces are barely tested. No measured case had a halogen, a precursor or a large ligand, or was on Mo or a compound.", "A random 75 early fragments were searched again, about three times as hard and from another seed. In rev-vdW-DF2 that found a state over 0.1 eV lower (3% of a mean formation energy) in 6 of them, by at most 0.8 eV. The larger ones among them had had about 50 to 65 starts on PET-MAD, where later ones have 112."], "first_starts_that_became_something_else_on_PET-MAD": {"CH3C(CH3)N* + H*": 4, "CH3CHNCH3*": 2}, "formation_energy_eV": {"reaction": "3 CH4(g) + NH3(g) → CH3CH(CH3)N* + 4 H2(g)", "rev-vdW-DF2": 0.54, "r²SCAN+rVV10": 0.72, "optB88-vdW": 0.38, "RPBE": 1.78, "range": "1.40 eV, 164% of their mean size (0.34 eV without RPBE)", "signs": "agree"}, "in_rev-vdW-DF2": {"bonded": "N to 3 Al", "bonds_to_the_slab_Å": {"N11–Al(s)": [1.94, 1.94, 2.03]}, "own_bonds_Å": {"C1–C5": 1.53, "C5–C7": 1.53, "C5–N11": 1.49}, "bader_charge_e": -1.66, "bader_charges_e": {"C1": 0.01, "C5": 0.34, "C7": 0.01, "N11": -1.96}, "work_function_eV": {"clean": 4.06, "with_it": 3.74}, "largest_move_of_a_slab_atom_Å": 0.56, "wavenumbers_cm-1": "40 61 80 208 249 259 267 338 404 552 555 820 899 924 948 1092 1113 1143 1298 1306 1350 1368 1418 1431 1438 1444 2862 2910 2913 2970 2973 3002 3008", "poses_and_their_eV_above_it_on_the_structures_mesh": [["N to 3 Al", 0.0], ["N to 3 Al", 0.02]], "structure_Å": "C1 0.00 0.00 3.24; H2 -0.81 0.74 3.10; H3 -0.34 -0.95 2.79; H4 0.14 -0.16 4.32; C5 1.29 0.49 2.59; H6 2.07 -0.28 2.73; C7 1.78 1.78 3.24; H8 2.73 2.12 2.80; H9 1.94 1.64 4.32; H10 1.04 2.59 3.11; N11 1.10 0.69 1.12; Al(s) -0.21 1.99 0.28; Al(s) 0.51 -0.77 -0.02; Al(s) 2.55 1.28 -0.01"}, "run_times": ["a search for a fragment's poses with the learned potential PET-MAD (99 atoms): 644 s on 16 vCPUs (AMD EPYC).", "relaxations with a learned potential, and not DFT (99 atoms): 28 s on one shared H100.", "rev-vdW-DF2 relaxation of a slab, 4 runs (88 to 99 atoms): 45 to 407 s each on 16 vCPUs (AMD EPYC).", "rev-vdW-DF2 single point on a slab, with a search for lower electronic states, 3 runs (88 to 99 atoms): 29 to 984 s each on 16 vCPUs (AMD EPYC, Intel Xeon).", "r²SCAN+rVV10 single point on a slab, with a search for lower electronic states, 2 runs (88 to 99 atoms): 112 to 300 s each on 16 vCPUs (AMD EPYC, Intel Xeon).", "optB88-vdW single point on a slab, with a search for lower electronic states, 2 runs (88 to 99 atoms): 32 to 176 s each on 16 vCPUs (AMD EPYC, Intel Xeon).", "RPBE single point on a slab, with a search for lower electronic states, 2 runs (88 to 99 atoms): 34 to 43 s each on 16 vCPUs (AMD EPYC).", "rev-vdW-DF2 force constants of an adsorbate by finite differences in the DFT code, 2 runs (99 atoms): 2,023 to 2,173 s each on 16 vCPUs (Intel Xeon)."]}